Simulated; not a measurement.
{"formula": "Hg3AsS4Cl", "space_group": "P6_3mc", "property": "surface energy and band edges", "of": {"face": "(0 0 0 1)", "terminations": ["3 S, with 3 Hg at 1.06 Å beneath it as cut", "Cl, with S at 0.71 Å beneath it as cut"]}, "method": {"name": "r²SCAN on a slab", "program": "dft"}, "notes": ["The cut breaks only long contacts, 6.1 Hg–Cl (3.41 Å) per nm², for the two new faces together.", "The slab's two sides differ, so its energy and stress are their means, and any pair of numbers is in the order of the terminations.", "The slab is bare and stoichiometric. A learned potential (PET-OMat) chose its cut.", "The values leave out spin–orbit coupling.", "The remaining notes are on the crystal's structure and ground state.", "The gap in r²SCAN is typically 20 to 30% too narrow, by our tests."], "caution": "Some of these results are doubtful; see the notes after them.", "structure": {"cell": {"a": 7.511, "c": 9.263}, "sites": [["Hg", "6c", 0.4967, 0.5033, 0], ["As", "2a", 0, 0, 0.0166], ["S", "2b", "1/3", "2/3", 0.1349], ["S", "6c", 0.1487, 0.8513, 0.3853], ["Cl", "2b", "1/3", "2/3", 0.7115]], "relaxed_in": "r²SCAN", "starting_structure": "a measured one from the Crystallography Open Database", "slab": {"atoms": 54, "thickness_A": 27.8, "surface_cell": {"a": 7.51, "b": 7.51, "gamma": 120.0}}}, "values": {"mean_surface_energy_J_per_m2": null, "ionisation_energy_eV": null, "electron_affinity_eV": null}, "ground_state": {"method": "r²SCAN", "program": "dft", "energy_above_hull_meV_per_atom": 11, "magnetic_order": "none"}, "notes_on_the_results": {"notes": ["As cut, the slab has an electric field inside, from a polar cut or from charge that passes between its sides, and it wasn't relaxed. Another termination of this face needn't have one. Such a field tilts a slab's levels, and makes its energy depend on its thickness. So its figures are unreliable, and none is given as a value.", "The remaining notes are on the crystal's structure and ground state.", "Its volume ends 5% larger than in the measured structure from which it began, which is beyond the usual error."], "on_the_method": {"known_error": "None applies, since it gives no value."}}, "run_times": {"this_property": ["The learned potential PET-OMat, first guess at the structure, which DFT may not use (18 atoms): 11 s on 4 vCPUs (AMD EPYC).", "The learned potential PET-OMat, screening and relaxations of candidate slabs (at most 128 atoms, 12 faces): 6.1 min on 16 vCPUs (Intel Xeon).", "r²SCAN single point, 6 runs: from 13 s (54 atoms, 9 k-points, cell with vacuum) to 17 min (108 atoms, 40 k-points, cell with vacuum) on 16 vCPUs, summing to 24 min.", "r²SCAN single point, 2 runs: 22 s (18 atoms, 3×3×3 k-mesh) and 71 s (36 atoms, 18 k-points) on 4 vCPUs (Intel Xeon).", "r²SCAN single point with band energies (18 atoms, 3×3×3 k-mesh, bands at 1 k-point): 15 s on 4 vCPUs (Intel Xeon).", "HSE06 single point with band energies (18 atoms, 3×3×3 k-mesh, bands at 2 k-points): 27 s on 16 vCPUs (AMD EPYC).", "Together these used 8.2 vCPU-hours.", "These runs were for 2 cuts of its faces together."]}}